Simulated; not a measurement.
{"formula": "Ba2AgHfSe5", "space_group": "Cmc2_1", "property": "Bader charges", "method": {"name": "r²SCAN+rVV10, with Bader's analysis of the density", "program": "our DFT code", "known_error": "In our tests on over 100 crystals, our DFT code's and VASP's mean charges of an element differed by 0.01 e in the median, and by about 0.3 e at most, in perchlorates, where our DFT code's match a calculation with all the electrons."}, "notes": ["Sites are numbered by element in the order of the structure's list, and are given only where an element's atoms differ by 0.05 e or more.", "A Bader charge is not an oxidation state: in a salt it's usually smaller, and in an alloy it also counts how the atoms share the space.", "Our own script averages the atoms' charges, and gives any maximum of the density on a bond between two like atoms of a non-metal or metalloid to those atoms.", "Electrons between the atoms, as in an electride, count as an atom's unless the density has a maximum there.", "The values leave out spin–orbit coupling."], "values": {"mean_charges_e": {"Ag": 0.28, "Ba": 1.44, "Hf": 2.12, "Se": -1.05}, "charges_of_unlike_sites_e": {"Se1": -0.99, "Se2": -1.23, "Se3": -1.19, "Se4": -1.18, "Se5": -0.69}, "mean_basin_volumes_Å3": {"Ag": 22.1, "Ba": 26.3, "Hf": 13.8, "Se": 32.3}}, "structure": {"cell": {"a": 4.085, "b": 18.728, "c": 13.081}, "sites": [["Ag", "4a", 0, 0.0419, 0], ["Ba", "4a", 0, 0.3717, 0.1243], ["Ba", "4a", 0, 0.3826, 0.7453], ["Hf", "4a", 0, 0.2929, 0.4264], ["Se", "4a", 0, 0.0047, 0.6791], ["Se", "4a", 0, 0.1539, 0.4325], ["Se", "4a", 0, 0.1977, 0.0654], ["Se", "4a", 0, 0.2091, 0.7897], ["Se", "4a", 0, 0.4384, 0.3901]], "relaxed_in": "r²SCAN+rVV10", "starting_structure": "a calculated one from the Alexandria database"}, "ground_state": {"method": "r²SCAN+rVV10", "program": "our DFT code", "energy_above_hull_meV_per_atom": 84, "magnetic_order": "none"}, "run_times": {"this_property": ["Our DFT code, r²SCAN+rVV10 single point with Bader charges (18 atoms, 180 k-points): 54 s on 16 vCPUs (AMD EPYC)."]}}